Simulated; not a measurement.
{"formula": "BaNb2O6", "space_group": "Pbam", "property": "vacancy", "of": {"defect": "Ba vacancy", "charge": 0}, "method": {"name": "r²SCAN supercell, relaxed in a fixed cell", "program": "dft", "known_error": "In 25 pure metals the vacancy's energy was 0.3 eV from the measured one on average and up to 1.1 eV off, and five vacancies other than O's in compounds with a gap were 0.2 to 1.1 eV too low; no alloy or metallic compound was checked, and of magnetic compounds only two oxides, whose O vacancies were 0.3 and 0.9 eV too high."}, "notes": ["It is in a supercell of 108 atoms that repeats every 12.3 Å.", "In the compound the chemical potential of Ba is at most its element's, and wherever it is lower, the vacancy costs less by as much.", "Only the neutral defect was calculated, though in a crystal with a gap a charged one may cost less.", "The remaining notes are on the crystal's structure and ground state.", "A measured crystal that otherwise matches it is reported with a distortion to a lower symmetry, which the calculated one lacks.", "In a wide-gap oxide of Ti, V, Nb, Ta, Mo or W, the gap in r²SCAN is typically 0 to 15% below the measured edge of absorption, by our tests."], "caution": "Some of these results are doubtful; see the notes after them.", "structure": {"cell": {"a": 6.13, "b": 10.47, "c": 3.897}, "sites": [["Ba", "2a", 0, 0, 0], ["Nb", "4h", 0.0447, 0.3483, 0.5], ["O", "4g", 0.0925, 0.3483, 0], ["O", "4h", 0.1136, 0.8048, 0.5], ["O", "4h", 0.1955, 0.5397, 0.5]], "relaxed_in": "r²SCAN", "starting_structure": "a measured one from the Crystallography Open Database"}, "values": {"formation_energy_with_its_atom_put_in_its_element_eV": 10.48, "element_as": "bcc Ba (space group Im-3m)", "change_of_net_moment_muB": 0.0}, "ground_state": {"method": "r²SCAN", "program": "dft", "energy_above_hull_meV_per_atom": 0, "magnetic_order": "none"}, "notes_on_the_results": {"notes": ["With no atom moved, it would take 11.42 eV in a run without spin, and perhaps far less with spin.", "Relaxing moves the nearest atoms: 10 O by between 0.14 Å inwards and 0.21 Å outwards. That counts only the distance from the site, and the whole move is up to 0.97 Å. The distances that shorten by 0.4 Å or more, to under 3.6 Å, are 1 O–O from 2.69 to 1.47 Å, 1 Ba–O from 3.69 to 3.14 Å, 1 Nb–O from 3.97 to 3.13 Å, 1 O–O from 3.69 to 2.95 Å, 1 O–O from 3.99 to 3.12 Å and 1 O–O from 3.69 to 3.28 Å.", "The crystal's gap in r²SCAN is 3.09 eV, and the vacancy leaves no level deep in it, and no free electrons or holes.", "A learned potential (PET-OMat) gave DFT its first guess, and found no other low minimum by pushing the atoms around this vacancy. Four further starting structures for DFT had a new bond between two of the vacancy's anions. One of those gave the lowest form. Also relaxed: the same site from its first guess, 0.10 eV higher (its largest move is O's 0.20 Å); the same site from a starting structure with bonded anions, 0.73 eV higher (its largest move is O's 1.44 Å and its shortest new contact is O–O at 1.46 Å).", "The remaining notes are on the crystal's structure and ground state.", "The crystal's relaxation began in space group P2_1/c with 18 atoms in the primitive cell, and ended within 0.03 Å of the higher symmetry of space group Pbam."]}, "run_times": {"this_property": ["The learned potential PET-OMat, relaxations of a supercell with a vacancy (107 atoms, 1 defect position): 6.5 min on 16 vCPUs (AMD EPYC).", "r²SCAN relaxation in a fixed cell, 6 runs (6 k-points): from 40 s (107 atoms, 5 steps) to 1.7 min (107 atoms, 13 steps) on 16 vCPUs (AMD EPYC), summing to 8.4 min.", "r²SCAN single point, 14 runs: from 26 s (107 atoms, 6 k-points) to 1.7 min (107 atoms, 6 k-points, spin-polarised) on 16 vCPUs (AMD EPYC), summing to 16 min.", "r²SCAN single point, 2 runs (18 atoms): 13 s (36 k-points) and 19 s (96 k-points) on 4 vCPUs (AMD EPYC).", "Together these used 8.2 vCPU-hours.", "Its runs, timed or not, include those on the perfect crystal, but not any shared ones behind its element's energy."]}}